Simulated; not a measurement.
{"formula": "La2Pd2GeAs", "space_group": "P-6m2", "property": "electric field gradients and quadrupole couplings", "method": {"name": "r²SCAN", "program": "dft", "known_error": "In our tests on 74 crystals, 83 quadrupole couplings of various elements lay typically 10% from the measured ones, and within 25% four times in five, though small ones can be far off."}, "notes": ["The gradients are for atoms at rest. Vzz is the tensor's principal value of largest size. A coupling is the size of eQVzz/h, for the isotope's tabulated quadrupole moment Q (Stone, IAEA, INDC(NDS)-0833, 2021). A site's number counts its element's sites in the structure's order."], "caution": "Some of these results are doubtful; see the notes after them.", "values": {"sites": {"La": {"Vzz_1e21_V_per_m2": -2.71, "asymmetry": 0.0, "isotope": "139La", "quadrupole_coupling_size_MHz": 13.5, "highest_NQR_line_MHz": 2.89}, "Pd1": {"Vzz_1e21_V_per_m2": null}, "Pd2": {"Vzz_1e21_V_per_m2": null}, "Ge": {"Vzz_1e21_V_per_m2": -3.14, "asymmetry": 0.0, "isotope": "73Ge", "quadrupole_coupling_size_MHz": 14.9, "highest_NQR_line_MHz": 2.48}, "As": {"Vzz_1e21_V_per_m2": -9.75, "asymmetry": 0.0, "Vzz_axis": "along c", "isotope": "75As", "quadrupole_coupling_size_MHz": 73.3, "highest_NQR_line_MHz": 36.6}}}, "structure": {"cell": {"a": 4.371, "c": 8.28}, "sites": [["La", "2g", 0, 0, 0.2488], ["Pd", "1c", "1/3", "2/3", 0], ["Pd", "1f", "2/3", "1/3", 0.5], ["Ge", "1d", "1/3", "2/3", 0.5], ["As", "1e", "2/3", "1/3", 0]], "relaxed_in": "r²SCAN", "starting_structure": "a calculated one from the Open Quantum Materials Database"}, "ground_state": {"method": "r²SCAN", "program": "dft", "energy_above_hull_meV_per_atom": 23, "magnetic_order": "none"}, "notes_on_the_results": {"notes": ["In 10²¹ V/m², Vzz comes out as +13.9 (asymmetry 0.00) at Pd1 and +11.7 (asymmetry 0.00) at Pd2. That isn't given as a value, since it's what is left of large parts that cancel, on which our codes have disagreed.", "By Löwdin's projections, As's p orbital along the axis of Vzz holds 1.41 electrons, and the two across it 1.26 each on average. These counts move charge from anions to cations, so they compare only between sites with like neighbours, and to about 0.03 electron. In our tests an imbalance of under 0.2 electron followed the gradient poorly.", "At La and Ge, a coarser mesh of k-points may change the gradient by up to a quarter, or by 0.04 × 10²¹ V/m² where it is small."]}, "run_times": {"this_property": ["r²SCAN single point with electric field gradients (6 atoms, 3,610 k-points): 15 s on 16 vCPUs (AMD EPYC).", "r²SCAN single point with electric field gradients (6 atoms, 1,800 k-points): 31 s on 4 vCPUs (AMD EPYC).", "r²SCAN single point (6 atoms, 726 k-points): 18 s on 4 vCPUs (AMD EPYC).", "Together these used 7.3 vCPU-minutes."]}}